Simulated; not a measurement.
{"material": "amorphous Hf₆₀Y₂₂Al₁₈ oxynitride with 20% N", "nominal_atomic_percent": {"Al": 6.83, "Hf": 22.76, "N": 12.41, "O": 49.66, "Y": 8.34}, "how_its_cells_were_made": "The learned potential PET-MAD-S 1.6 cooled 6 melts of about 100 atoms (starting temperature 4200 to 4500 K) at 92 to 99 K/ps, with its pressure corrected to DFT's, to 45% of their starting temperature, and then to 300 K in a few ps. VASP, in r²SCAN+rVV10 without spin, then relaxed each glass's atoms and volume at 0 K. Springs kept the hot anions from pairing. So fast a quench leaves more disorder than a real glass has, and the composition may really crystallise or unmix.", "cell": "Number 2 of 6. One cell's values scatter about the glass's.", "atoms_in_the_cell": {"Al": 7, "Hf": 22, "N": 12, "O": 50, "Y": 9}, "structure": {"method": "A learned potential's quench, last relaxed in r²SCAN+rVV10 by our DFT code.", "cubic_cell_side_angstrom": 11.052, "positions_angstrom": {"Al": [[6.97, 1.77, 8.28], [7.11, 7.0, 3.15], [8.71, 9.48, 0.46], [6.19, 4.5, 7.91], [2.86, 8.08, 6.19], [1.51, 5.05, 6.91], [6.85, 7.07, 6.51]], "Hf": [[9.27, 5.71, 4.33], [9.32, 5.96, 8.07], [10.84, 7.94, 2.76], [3.69, 0.67, 2.26], [7.8, 9.42, 8.27], [4.75, 9.83, 8.11], [0.04, 0.16, 2.5], [3.8, 8.4, 2.74], [10.16, 0.66, 10.0], [7.52, 0.8, 2.49], [6.08, 3.69, 2.73], [4.17, 3.42, 10.68], [9.72, 2.84, 7.64], [2.53, 11.0, 5.19], [9.95, 2.98, 1.93], [2.43, 9.85, 11.03], [7.85, 3.61, 10.5], [9.29, 6.18, 0.65], [10.72, 8.6, 5.8], [2.0, 0.99, 8.68], [11.0, 8.58, 9.47], [3.92, 6.29, 8.54]], "N": [[0.14, 2.03, 8.85], [9.23, 9.81, 9.75], [4.2, 9.92, 1.18], [9.81, 4.07, 0.17], [5.43, 5.92, 6.97], [10.82, 7.0, 4.63], [3.57, 10.77, 9.47], [8.02, 4.35, 8.51], [10.84, 4.66, 7.57], [0.84, 10.53, 9.7], [8.92, 6.95, 2.67], [2.46, 3.99, 5.74]], "O": [[3.45, 6.38, 2.74], [5.68, 1.54, 2.7], [10.04, 1.1, 0.84], [2.24, 5.29, 8.56], [4.01, 8.0, 4.86], [0.77, 0.49, 4.41], [4.38, 10.75, 6.31], [5.07, 4.28, 1.24], [7.19, 5.22, 3.46], [1.81, 0.08, 1.52], [7.79, 2.78, 1.75], [6.25, 8.86, 6.9], [10.4, 9.63, 4.01], [7.44, 10.62, 0.96], [1.61, 9.28, 5.9], [1.56, 8.08, 10.53], [6.47, 0.08, 8.46], [8.43, 6.04, 6.16], [8.56, 1.83, 9.37], [9.37, 1.25, 3.24], [8.13, 7.88, 0.32], [0.15, 6.44, 1.39], [10.2, 9.53, 1.44], [7.39, 5.41, 0.21], [4.99, 3.79, 4.36], [7.84, 7.44, 8.13], [4.0, 6.95, 10.43], [3.11, 1.59, 4.09], [1.85, 8.45, 2.23], [2.81, 2.64, 9.32], [2.29, 1.19, 6.73], [10.86, 7.8, 7.66], [5.78, 2.84, 7.42], [0.67, 2.25, 2.41], [2.25, 6.51, 6.24], [9.12, 9.71, 6.65], [2.45, 4.35, 0.22], [10.16, 4.1, 3.62], [5.1, 4.75, 9.35], [8.14, 1.63, 6.89], [10.45, 2.24, 5.93], [5.8, 7.74, 2.24], [6.03, 9.03, 9.63], [6.19, 2.34, 10.08], [3.87, 10.23, 3.76], [4.09, 1.64, 0.58], [7.35, 10.92, 4.22], [3.57, 8.22, 7.79], [10.09, 6.72, 9.89], [6.89, 7.65, 4.77]], "Y": [[9.22, 0.5, 5.36], [0.89, 3.97, 9.78], [5.55, 0.13, 10.72], [5.8, 9.6, 4.94], [6.07, 7.27, 0.04], [0.97, 2.79, 4.55], [4.13, 2.56, 5.95], [3.87, 5.63, 4.83], [2.29, 6.38, 0.88]]}}, "density": {"method": "The volume that VASP's r²SCAN+rVV10 gave after the learned potential's quench.", "known_error": "It was 4% from the measured density (root mean square) in 45 oxide glasses and dense films.", "g_per_cm3": 7.24}, "thermal_conductivity": {"method": "Calculated by the harmonic theory of Allen and Feldman, in r²SCAN+rVV10 without spin, by our plane-wave PAW DFT code. That relaxed the cell's atoms again at its volume, to 0.003 eV/Å, and found its force constants by perturbation theory, at 500 eV and Γ. They were interpolated to 4×4×4 wavevectors, with the long-ranged forces of the Born charges. A mode's diffusivity sums its couplings to the others by the heat flux, and we gave that sum's delta function a Gaussian's standard deviation of 1.1 meV, which is four spacings of the lower half of the modes. The modes have Bose–Einstein statistics, and the structure is frozen at every temperature. Anharmonicity, the long free paths of sound waves, any electrons' heat and a film's interfaces are left out.", "known_error": "It usually reads low, and it failed its check on films. For about 55 bulk oxide glasses at room temperature, it gave a median 0.8 of the measured value, and 0.65 to 1.1 for eight in ten. About a quarter of those were measured as diffusivities, which we multiplied by our own heat capacities. For 19 oxide and nitride films the median was 0.8 too, but that range was 0.5 to 1.6, and it predicted the changes between one laboratory's films no better than assuming none. In–Zn and In–Ga–Zn oxides read 0.45 to 0.75, and no oxide of Hf or Zr could be checked. Other temperatures are nearly unchecked, and the cold values can be much lower still, as Si₃N₄'s was at 100 K.", "at_300_k_w_per_m_k": 0.771, "along_x_y_and_z_at_300_k_w_per_m_k": [0.736, 0.79, 0.786], "by_temperature_w_per_m_k": {"100 K": 0.388, "150 K": 0.527, "200 K": 0.633, "250 K": 0.712, "300 K": 0.771, "400 K": 0.845, "500 K": 0.887, "600 K": 0.913}}, "dielectric_response": {"method": "Perturbation theory in r²SCAN+rVV10 by our DFT code, on a shifted 2×2×2 mesh, with the ions' part from the harmonic modes at Γ. One soft mode can dominate that part in a cell.", "known_error": "These weren't themselves checked against measurements. In 356 oxide cells both constants were a median 2% above those of a method in VASP, whose static constant erred by about 25% against measured oxides. That one was 1.6 to 1.8 times too high for five of nine films with much La or Zr, and only 0.4 to 0.6 of the four highest measured constants, those of Nb₂O₅, SrTa₂O₆, LaLuO₃ and a bismuth borate.", "electronic_dielectric_constant": 4.3, "static_dielectric_constant": 15.6, "mean_born_charges_e": {"Al": 2.86, "Hf": 4.65, "N": -2.91, "O": -2.43, "Y": 3.79}}, "run_times": ["r²SCAN+rVV10 relaxation, perturbation theory with a field and Allen–Feldman sums in our DFT code (100 atoms): 775 s on 16 vCPUs (AMD EPYC)."]}